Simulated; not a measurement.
{"formula": "La2ZrFe9", "space_group": "R-3m", "property": "electric field gradients and quadrupole couplings", "method": {"name": "r²SCAN", "program": "dft", "known_error": "In our tests on 74 crystals, none a known magnet or with a U, 83 quadrupole couplings lay typically 10% from the measured ones, but small ones can be far off, and in four salts with nearly degenerate d orbitals Fe's Mössbauer splittings were mostly 1.6 to 3 times too large."}, "notes": ["The gradients are for atoms at rest. Vzz is the tensor's principal value of largest size. A coupling is the size of eQVzz/h, for the isotope's tabulated quadrupole moment Q (Stone, IAEA, INDC(NDS)-0833, 2021). A site's number counts its element's sites in the structure's order.", "At Zr, Fe1, Fe2 and Fe3, a coarser mesh of k-points may change the gradient by up to a quarter, or by 0.04 × 10²¹ V/m² where it is small.", "The gradients are those of the magnetic state, whose order, uneven filling of the orbitals or slight distortion can give a site a gradient or an asymmetry that the structure's symmetry forbids. Where it makes a site's atoms differ, the largest is given. An NQR line leaves out the hyperfine field of that order, which would split it.", "The remaining notes are on the crystal's structure and ground state.", "r²SCAN puts the magnetic metals Cr, Fe and Co too low in energy beside many of their compounds, so one that has been made can seem unstable, most of all where that element is among its competing phases.", "r²SCAN can give a metal moments that are too large, or that the real one lacks, and can choose the wrong order."], "structure": {"cell": {"a": 5.086, "c": 25.506}, "sites": [["La", "6c", 0, 0, 0.1401], ["Zr", "3a", 0, 0, 0], ["Fe", "3b", 0, 0, 0.5], ["Fe", "6c", 0, 0, 0.3328], ["Fe", "18h", 0.1645, 0.8355, 0.4107]], "relaxed_in": "r²SCAN", "starting_structure": "a guess, made by putting other elements into a known structure and scaling its cell"}, "values": {"sites": {"La": {"Vzz_1e21_V_per_m2": -17.4, "asymmetry": 0.0, "Vzz_axis": "along c", "isotope": "139La", "quadrupole_coupling_size_MHz": 86.7, "highest_NQR_line_MHz": 18.6}, "Zr": {"Vzz_1e21_V_per_m2": 8.16, "asymmetry": 0.0, "isotope": "91Zr", "quadrupole_coupling_size_MHz": 34.7, "highest_NQR_line_MHz": 10.4}, "Fe1": {"Vzz_1e21_V_per_m2": -8.23, "asymmetry": 0.0}, "Fe2": {"Vzz_1e21_V_per_m2": -7.0, "asymmetry": 0.0}, "Fe3": {"Vzz_1e21_V_per_m2": -6.4, "asymmetry": 0.66}}}, "ground_state": {"method": "r²SCAN", "program": "dft", "energy_above_hull_meV_per_atom": 178, "magnetic_order": "ferrimagnetic"}, "run_times": {"this_property": ["r²SCAN single point with electric field gradients, 2 runs (12 atoms, spin-polarised): 21 s (500 k-points) and 61 s (1,323 k-points) on 16 vCPUs (AMD EPYC)."]}}